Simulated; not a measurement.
{"formula": "NiP2O7", "space_group": "P-1", "property": "effective masses", "method": {"name": "r²SCAN+U without spin–orbit coupling or phonons, as the bare bands' conductivity masses, averaged over each edge's carriers at 300 K", "program": "The DFT code and BoltzTraP2 26.3.1"}, "notes": ["A carrier's mass is the harmonic mean over directions.", "The distance to the next band is the least at one k-point, among the states within 0.1 eV of the edge.", "Coordinates of k are in the reciprocal axes of the conventional cell.", "The remaining notes are on the crystal's structure and ground state.", "In a compound of low-spin Fe, Co or Ni without moments, the gap in r²SCAN+U can be too wide as well as too narrow."], "caution": "Some of these results are doubtful; see the notes after them.", "structure": {"cell": {"a": 4.6, "b": 6.652, "c": 7.599, "alpha": 91.2, "beta": 92.84, "gamma": 105.18}, "sites": [["Ni", "1a", 0, 0, 0], ["Ni", "1h", 0.5, 0.5, 0.5], ["P", "2i", 0.0246, 0.6388, 0.2623], ["P", "2i", 0.3908, 0.7565, 0.8115], ["O", "2i", 0.1414, 0.329, 0.5755], ["O", "2i", 0.143, 0.8339, 0.1584], ["O", "2i", 0.197, 0.532, 0.8659], ["O", "2i", 0.1949, 0.9094, 0.8152], ["O", "2i", 0.3036, 0.5589, 0.2987], ["O", "2i", 0.3443, 0.2116, 0.0535], ["O", "2i", 0.4555, 0.74, 0.6163]], "relaxed_in": "r²SCAN+U (U = 2.4 eV on Ni)", "starting_structure": "a calculated one from the Open Quantum Materials Database"}, "values": {"electron_mass_mₑ": 0.91, "electron_masses_by_direction_mₑ": {"at 4° from [1−1−1]": 0.38, "at 7° from [1−11]": 2.1, "at 20° from [110]": 4.7}, "electron_density_of_states_mass_mₑ": 1.4, "effective_density_of_conduction_states_at_300_K_per_cm3": 4.2e+19, "conduction_bottom_at": "Γ", "distance_to_the_next_conduction_band_eV": 0.37, "hole_mass_mₑ": 8.2, "hole_masses_by_direction_mₑ": {"at 2° from [011]": 4.3, "at 3° from the normal to the bc plane": 9.7, "at 7° from [01−1]": 30}, "hole_density_of_states_mass_mₑ": 10, "effective_density_of_valence_states_at_300_K_per_cm3": 8.4e+20, "valence_top_at": "zone-boundary point k = (0, 0.5, −0.5)", "distance_to_the_next_valence_band_eV": 0.02}, "ground_state": {"method": "r²SCAN+U", "program": "dft", "energy_above_hull_meV_per_atom": 178, "magnetic_order": "none", "kind_of_order_is_decided_in_this_method": false}, "notes_on_the_results": {"notes": ["The gap of these bands, 0.88 eV, is well under HSE06's with spin–orbit coupling, 1.99, but HSE06 can overstate the gaps of such compounds, so either may be the nearer.", "The remaining notes are on the crystal's structure and ground state.", "A rougher run with a net moment of 2 μB held in the primitive cell lay 101 meV per atom lower, so a state with moments probably lies lower."], "on_the_method": {"known_error": "We have no test on bands as narrow as its holes', whose masses depend strongly on the functional and the U, and whose real carriers often hop as small polarons."}}, "run_times": {"this_property": ["r²SCAN+U single point with band energies, 5 runs (20 atoms, 180 k-points): from 22 s (bands at 127 k-points) to 77 s (bands at 320 k-points) on 16 vCPUs (Intel Xeon), summing to 3.7 min.", "BoltzTraP2, band interpolation and Boltzmann transport (20 atoms, 6 bands, 657 irreducible k-points): 16 s on 4 vCPUs (AMD EPYC).", "Together these used 61 vCPU-minutes."]}}